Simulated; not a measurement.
{"formula": "CeAg3Cl8", "space_group": "R-3m", "property": "magnetic ground state among collinear orders", "method": {"name": "r²SCAN+rVV10", "program": "dft", "known_error": "On oxides and halides that come out as metals without a U in our tests, it told rightly whether a magnet has a net moment or is an antiferromagnet in 25 of 44, and gave moments to 32 of 38 that have no magnetic order. Its competing phases and elements may have used any of our builds. Put on one zero, their energies agreed within 0.13 meV per atom in nine of ten, but about one magnetic run in fifty ended in another state."}, "notes": ["The moments are spins alone, and a site's is that within a sphere whose radius is about 0.4 of its atom's shortest bond.", "A label such as Cl1 counts that element's sites, in the structure's order.", "r²SCAN leaves the 4f electron of trivalent Ce at the Fermi level, which can make an insulator a metal. A partly filled 4f shell has several states in r²SCAN, and a calculation can end in one that is up to 0.1 eV per atom above the lowest.", "Without a U, r²SCAN+rVV10 can turn an insulating oxide or halide with moments into a metal.", "r²SCAN+rVV10 can give a metal moments that are too large, or that the real one lacks, and can choose the wrong order."], "caution": "Some of these results are doubtful; see the notes after them.", "values": {"magnetic_order": "ferromagnetic", "kind_of_order_is_decided_in_this_method": false, "net_moment_μB_per_formula_unit": 1.0, "magnetisation_T": 0.038, "site_moments_μB": {"Ag": 0.15, "Cl1": 0.15, "Cl2": 0.03}, "spin_polarisation_at_fermi_level_percent": -100, "whole_band_gap_of_the_insulating_spin_eV": 0.74, "list_of_orders": [{"order": "parallel spins", "energy_meV_per_magnetic_atom": 0}, {"order": "spins opposed in all of the Ag–Ag pairs at 6.20 Å (0.2 μB on only 1/3 of the Ag)", "energy_meV_per_magnetic_atom": 1.5}, {"order": "no moments", "energy_meV_per_magnetic_atom": 19.2}]}, "structure": {"cell": {"a": 7.779, "c": 17.328}, "sites": [["Ag", "9d", 0.5, 0, 0.5], ["Ce", "3b", 0, 0, 0.5], ["Cl", "6c", 0, 0, 0.2353], ["Cl", "18h", 0.1592, 0.8408, 0.5893]], "relaxed_in": "r²SCAN+rVV10", "starting_structure": "a calculated one from the Alexandria database"}, "ground_state": {"method": "r²SCAN+rVV10", "program": "dft", "energy_above_hull_meV_per_atom": 43}, "notes_on_the_results": {"notes": ["By their coarse meshes of k-points, the list's energies can be several meV off.", "The polarisation is averaged over about 0.1 eV, and is negative since it favours the minority spin.", "The crystal's relaxation began in space group C2/m with 12 atoms in the primitive cell, and ended within 0.03 Å of the higher symmetry of space group R-3m.", "The magnetic order is undecided, since the lowest states are too close to rank with confidence. One of them has opposed spins and no net moment, and the values are for another.", "This is the lowest state found from 12 collinear starts. The list's distances and energies, per Ag, are from rougher runs with fewer k-points, on the structure relaxed from parallel spins. With the two compared states relaxed and with the full k-points, the best other state lies 1.1 meV per Ag higher.", "The ground state's Fermi level lies about 0.1 eV below a gap of about 0.4 eV, with 1 hole between them for every 12 atoms. It is a half-metal, with its gap in the majority spin."]}}